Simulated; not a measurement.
{"formula": "Y6Ni2Ir", "space_group": "Immm", "property": "Bader charges", "method": {"name": "r²SCAN, with Bader's analysis of the density", "program": "our DFT code", "known_error": "In our tests on over 100 crystals, our DFT code's and VASP's mean charges of an element differed by 0.01 e in the median, and by about 0.3 e at most, in perchlorates, where our DFT code's match a calculation with all the electrons."}, "notes": ["Sites are numbered by element in the order of the structure's list, and are given only where an element's atoms differ by 0.05 e or more.", "A Bader charge is not an oxidation state: in a salt it's usually smaller, and in an alloy it also counts how the atoms share the space.", "Our own script averages the atoms' charges, and gives any maximum of the density on a bond between two like atoms of a non-metal or metalloid to those atoms.", "Electrons between the atoms, as in an electride, count as an atom's unless the density has a maximum there.", "The values leave out spin–orbit coupling."], "values": {"mean_charges_e": {"Y": 1.13, "Ni": -1.83, "Ir": -3.14}, "charges_of_unlike_sites_e": {"Y1": 0.93, "Y2": 1.24, "Y3": 1.23, "Ir1": -3.18, "Ir2": -3.1}, "mean_basin_volumes_Å3": {"Y": 20.3, "Ni": 25.5, "Ir": 40.4}}, "structure": {"cell": {"a": 9.405, "b": 9.566, "c": 9.477}, "sites": [["Y", "8l", 0, 0.3179, 0.2587], ["Y", "8m", 0.19, 0, 0.1695], ["Y", "8n", 0.2613, 0.3267, 0], ["Ni", "4g", 0, 0.1638, 0], ["Ni", "4i", 0, 0, 0.3832], ["Ir", "2b", 0, 0.5, 0.5], ["Ir", "2d", 0.5, 0, 0.5]], "relaxed_in": "r²SCAN", "starting_structure": "a calculated one from the Alexandria database"}, "ground_state": {"method": "r²SCAN", "program": "our DFT code", "energy_above_hull_meV_per_atom": 45, "magnetic_order": "none"}, "run_times": {"this_property": ["Our DFT code, r²SCAN single point with Bader charges (18 atoms, 6×6×6 k-mesh): 28 s on 16 vCPUs (Intel Xeon)."]}}